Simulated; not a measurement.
{"formula": "La2ScAgO", "space_group": "P4/mmm", "property": "Bader charges", "method": {"name": "r²SCAN, with Bader's analysis of the density", "program": "our DFT code", "known_error": "In our tests on over 100 crystals, our DFT code's and VASP's mean charges of an element differed by 0.01 e in the median, and by about 0.3 e at most, in perchlorates, where our DFT code's match a calculation with all the electrons."}, "notes": ["A Bader charge is not an oxidation state: in a salt it's usually smaller, and in an alloy it also counts how the atoms share the space.", "Our own script averages the atoms' charges, and gives any maximum of the density on a bond between two like atoms of a non-metal or metalloid to those atoms.", "Electrons between the atoms, as in an electride, count as an atom's unless the density has a maximum there."], "caution": "The crystal's structure or ground state is in some doubt; see the notes after the results.", "values": {"mean_charges_e": {"La": 1.12, "Sc": 0.91, "Ag": -1.64, "O": -1.51}, "mean_basin_volumes_Å3": {"La": 25.7, "Sc": 18.0, "Ag": 34.1, "O": 12.8}}, "structure": {"cell": {"a": 5.278, "c": 4.173}, "sites": [["La", "2e", 0, 0.5, 0.5], ["Sc", "1a", 0, 0, 0], ["Ag", "1c", 0.5, 0.5, 0], ["O", "1b", 0, 0, 0.5]], "relaxed_in": "r²SCAN", "starting_structure": "a calculated one from the Alexandria database"}, "ground_state": {"method": "r²SCAN", "program": "our DFT code", "energy_above_hull_meV_per_atom": 91, "magnetic_order": "ferromagnetic", "kind_of_order_is_decided_in_this_method": false}, "notes_on_the_results": {"notes": ["The remaining notes are on the crystal's structure and ground state.", "The magnetic order is undecided, since the lowest states are too close to rank with confidence. DFT often gives a metal weak moments that the real one lacks, so this one's may not be real."]}, "run_times": {"this_property": ["Our DFT code, r²SCAN single point with Bader charges (5 atoms, 768 k-points, spin-polarised): 35 s on 4 vCPUs (AMD EPYC)."]}}